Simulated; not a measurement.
{"formula": "Co(H3PO4)2(H2PO4)2", "space_group": "P-1", "property": "electronic permittivity and Born charges", "method": {"name": "HSE06 perturbation theory, with the ions held, on the structure from r²SCAN+U+rVV10 (U = 2.3 eV on Co), in its magnetic order", "program": "dft", "known_error": "In our tests of HSE06 on 15 magnetic insulators, beside four in which it gave no value or didn't finish, the electronic permittivity was typically 6% from the measured one, and no crystal's mean error was much over 10%, except in two compounds of Eu, whose values were 20 and 51% too high, but no tested crystal was molecular or hydrogen-bonded or was made of layers or chains."}, "notes": ["The indices and the reflectance, at normal incidence, hold well below the gap and above the vibrations, and the polarisability is by Clausius and Mossotti's relation. A single permittivity is a mean over directions, and the single index and the reflectance follow from the mean electronic permittivity. The principal indices are listed lowest first, and the birefringence is their spread.", "Tensors have x along a and y in the plane of a and b, and a Born tensor is that of the atom at its site's listed position, with a row for each direction of the field. An element's sites are numbered in the structure's order.", "The structure's stability wasn't tested in HSE06.", "The remaining notes are on the crystal's structure and ground state.", "In our tests on oxides, the gap in r²SCAN with a U missed measured ones by 0.5 eV on average, and was about as often too wide as too narrow.", "r²SCAN+U+rVV10 can choose the wrong magnetic order, or give one to a crystal that really has none."], "caution": "The crystal's structure or ground state is in some doubt; see the notes after the results.", "values": {"electronic_permittivity": 2.42, "refractive_index": 1.56, "principal_refractive_indices": [1.515, 1.569, 1.581], "birefringence": 0.066, "reflectance_below_the_gap": 0.047, "electronic_polarisability_Å3_per_formula_unit": 22.2, "electronic_permittivity_tensor": [[2.46, 0.03, 0.05], [0.03, 2.48, -0.02], [0.05, -0.02, 2.32]], "born_charges_e": [{"site": "Co", "mean": 2.25, "tensor": [[2.39, -0.06, -0.33], [-0.12, 2.2, 0.02], [0.07, 0.02, 2.17]]}, {"site": "H1", "mean": 0.95, "tensor": [[0.71, 0.65, 0.19], [0.73, 1.71, 0.45], [0.15, 0.3, 0.43]]}, {"site": "H2", "mean": 0.64, "tensor": [[0.73, -0.33, 0.12], [-0.34, 0.69, -0.17], [0.05, -0.04, 0.51]]}, {"site": "H3", "mean": 0.79, "tensor": [[0.41, -0.25, 0.26], [-0.06, 0.96, -0.54], [0.1, -0.69, 1.0]]}, {"site": "H4", "mean": 0.84, "tensor": [[1.34, 0.56, 0.46], [0.7, 0.72, 0.34], [0.24, 0.15, 0.46]]}, {"site": "H5", "mean": 0.7, "tensor": [[0.94, -0.3, 0.14], [-0.43, 0.66, -0.06], [0, 0.03, 0.51]]}, {"site": "P1", "mean": 3.38, "tensor": [[3.06, 0.17, -0.22], [-0.1, 3.88, -0.25], [-0.03, -0.08, 3.2]]}, {"site": "P2", "mean": 3.44, "tensor": [[3.73, 0.01, 0.07], [0.17, 3.36, 0.05], [0.05, 0.07, 3.22]]}, {"site": "O1", "mean": -1.54, "tensor": [[-1.29, 0.09, -0.23], [0.23, -2.51, -0.03], [-0.16, -0.01, -0.83]]}, {"site": "O2", "mean": -1.22, "tensor": [[-1.07, 0.26, 0.31], [0.27, -1.1, -0.19], [0.28, -0.21, -1.5]]}, {"site": "O3", "mean": -1.61, "tensor": [[-1.67, -0.62, 0.03], [-0.68, -1.91, 0.39], [0.03, 0.42, -1.26]]}, {"site": "O4", "mean": -1.68, "tensor": [[-2.28, -0.2, 0.34], [-0.33, -1.58, -0.34], [0.3, -0.27, -1.19]]}, {"site": "O5", "mean": -1.35, "tensor": [[-1.33, -0.02, -0.52], [0.03, -1.25, 0.31], [-0.54, 0.25, -1.49]]}, {"site": "O6", "mean": -1.63, "tensor": [[-1.76, 0.03, -0.68], [-0.1, -1.35, 0.16], [-0.61, 0.26, -1.78]]}, {"site": "O7", "mean": -1.31, "tensor": [[-1.19, 0.33, 0.16], [0.32, -1.42, -0.47], [0.2, -0.45, -1.32]]}, {"site": "O8", "mean": -1.52, "tensor": [[-1.53, -0.34, -0.25], [-0.35, -1.96, 0.34], [-0.1, 0.27, -1.06]]}]}, "structure": {"cell": {"a": 5.249, "b": 7.114, "c": 7.97, "alpha": 100.24, "beta": 97.46, "gamma": 92.47}, "sites": [["Co", "1a", 0, 0, 0], ["H", "2i", 0.0135, 0.6343, 0.7596], ["H", "2i", 0.2288, 0.1338, 0.5762], ["H", "2i", 0.3473, 0.3206, 0.9622], ["H", "2i", 0.3659, 0.9095, 0.2643], ["H", "2i", 0.3999, 0.4199, 0.3597], ["P", "2i", 0.0494, 0.3262, 0.7506], ["P", "2i", 0.433, 0.828, 0.7705], ["O", "2i", 0.0965, 0.495, 0.2762], ["O", "2i", 0.106, 0.2333, 0.5667], ["O", "2i", 0.107, 0.8119, 0.1734], ["O", "2i", 0.1617, 0.8189, 0.8164], ["O", "2i", 0.3073, 0.3972, 0.8683], ["O", "2i", 0.3512, 0.1662, 0.0825], ["O", "2i", 0.4443, 0.6503, 0.6244], ["O", "2i", 0.467, 0.0108, 0.6875]], "relaxed_in": "r²SCAN+U+rVV10 (U = 2.3 eV on Co)", "starting_structure": "a calculated one from the Materials Project"}, "ground_state": {"method": "r²SCAN+U+rVV10", "program": "dft", "energy_above_hull_meV_per_atom": 0, "magnetic_order": "ferromagnetic", "kind_of_order_is_decided_in_this_method": false}, "notes_on_the_results": {"notes": ["The remaining notes are on the crystal's structure and ground state.", "The magnetic order is undecided, since the lowest states are too close to rank with confidence."]}, "run_times": {"this_property": ["HSE06 single point (31 atoms, 12 k-points, spin-polarised): 29 s on 16 vCPUs (AMD EPYC).", "HSE06 DFPT permittivity and Born charges with their ground state (31 atoms, 12 k-points, further k-points of its own for the field's response, spin-polarised): 2.9 min on 32 vCPUs (AMD EPYC).", "Together these used 1.7 vCPU-hours."]}}